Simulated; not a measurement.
{"formula": "Ba6PtAu2", "space_group": "P2_1/c", "property": "orbital make-up of the electronic states", "method": {"name": "r²SCAN, with Löwdin's projections of the states", "program": "our DFT code", "known_error": "In our tests on 61 crystals, our DFT code and VASP agreed within 0.05 eV on a centre and 1 point on a share nine times in ten, but another choice of orbitals often changes a share by 10 to 60% of itself, and typically moves a centre by 0.1 eV, or by 0.3 for an early metal's d and 0.7 for a metal's p."}, "notes": ["Our DFT code projects the states on free atoms' orbitals, made orthogonal by Löwdin's method, and our own script averages over energy, so counts and shares are approximate.", "A shell's centre is the mean energy of the middle 80% of its filled states, over all its element's atoms, and its marks are the means around their 10% and 90% points. Its count includes its share of the bonds, so a formally empty shell has one too.", "Energies are from the Fermi level, and states are counted down to −12 eV, or −17 for Ba 5p. A shell may have gaps between its marks, so its centre is a mean and needn't be a level. Weight in a distant band can pull a mark far out, and the centre too.", "Densities of states are of both spins, and are converged to about 5%, except beside narrow peaks and in dips. Those at the Fermi level are averaged over about 0.1 eV, so beside a steep edge they take in its tail.", "The rest of the states lies in shells that aren't named, such as most elements' outer s, or in no orbital, as between the atoms. Most metals' empty p shells aren't projected on, so their neighbours' counts and shares take in part of that weight.", "The empty d shell of Ba is projected on for the shares, and not for the counts.", "The d shell of Ba is wide enough to take in part of the neighbours' states, so its weight at the Fermi level can be too high.", "These states are calculated without spin–orbit coupling, which would split Au 5d, Ba 5p and Pt 5d."], "structure": {"cell": {"a": 7.922, "b": 8.458, "c": 13.659, "beta": 119.27}, "sites": [["Ba", "4e", 0.0682, 0.0648, 0.2369], ["Ba", "4e", 0.2603, 0.6908, 0.0885], ["Ba", "4e", 0.376, 0.1805, 0.062], ["Pt", "2a", 0, 0, 0], ["Au", "4e", 0.3294, 0.1075, 0.7806]], "relaxed_in": "r²SCAN", "starting_structure": "a calculated one from the Open Quantum Materials Database"}, "values": {"filled_shells": {"Ba 5p": {"electrons_per_atom": 6.0, "centre_eV": -14.46, "lower_mark_eV": -14.7, "upper_mark_eV": -14.3}, "Pt 5d": {"electrons_per_atom": 9.5, "centre_eV": -3.21, "lower_mark_eV": -3.3, "upper_mark_eV": -3.1}, "Au 5d": {"electrons_per_atom": 9.9, "centre_eV": -4.61, "lower_mark_eV": -4.7, "upper_mark_eV": -4.5}}, "states_at_the_fermi_level_per_eV_per_atom": 0.75, "mean_states_per_eV_per_atom_in_ranges_from_the_fermi_level": {"−1.5 to 0 eV": 0.59, "−0.3 to 0 eV": 0.63, "0 to 0.3 eV": 0.92, "0 to 1.5 eV": 1.36}, "shares_at_the_fermi_level_percent": {"Ba 5d": 72, "Pt 5d": 1, "Au 5d": 1, "the rest": 27}, "states_at_the_fermi_level_per_eV_per_atom_of_its_element": {"Ba 5d": 0.81, "Pt 5d": 0.058, "Au 5d": 0.028}}, "ground_state": {"method": "r²SCAN", "program": "our DFT code", "energy_above_hull_meV_per_atom": 8, "magnetic_order": "none"}, "notes_on_the_results": {"notes": ["Within 1.5 eV of the Fermi level the density of states, per eV and atom and averaged over about 0.1 eV, is highest (1.79) at +1.25 eV. Unaveraged, it is under 0.002, as in a gap or a very light band, from about −3.03 to −1.43 eV."]}, "run_times": {"this_property": ["Our DFT code, r²SCAN single point with density of states, 2 runs (18 atoms, 75 k-points, 432-point k-mesh for the density of states): 1.8 to 2.5 min each on 16 vCPUs (AMD EPYC).", "Of these, the runs added for the analysis of the shells (methods run: r²SCAN) used 29 vCPU-minutes.", "Of these, the runs added for the analysis of the Fermi level (methods run: r²SCAN) used 39 vCPU-minutes.", "A calculation may also rest on runs that weren't added for it."]}}